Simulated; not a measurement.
{"formula": "Th2Fe2In", "space_group": "Cmmm", "property": "magnetic ground state among collinear orders", "method": {"name": "r²SCAN", "program": "dft", "known_error": "On metals of V to Ni other than oxides and halides in our tests, it told rightly whether a magnet has a net moment or is an antiferromagnet in 82 of 96, made strong magnets' net moments 14% too large on average, and gave moments to 13 of 22 that have no magnetic order. Its competing phases and elements may have used any of our builds. Put on one zero, their energies agreed within 0.13 meV per atom in nine of ten, but about one magnetic run in fifty ended in another state."}, "notes": ["The moments are spins alone, and a site's is that within a sphere whose radius is about 0.4 of its atom's shortest bond.", "The values with spin–orbit coupling rest on a further run, with no atom moved and the spins started along c. All the others leave it out.", "r²SCAN puts the magnetic metals Cr, Fe and Co too low in energy beside many of their compounds, so one that has been made can seem unstable, most of all where that element is among its competing phases.", "Plain r²SCAN's moments in the antiferromagnetic metals that we tested were about right where the measured ones are large, but 1 to 2 μB too high where those are about 2 μB or less. Plain r²SCAN also gives moments, small or large, to many metals that have no magnetic order."], "caution": "Some of these results are doubtful; see the notes after them.", "structure": {"cell": {"a": 4.131, "b": 14.284, "c": 3.937}, "sites": [["Th", "4i", 0, 0.1381, 0], ["Fe", "4j", 0, 0.2946, 0.5], ["In", "2c", 0.5, 0, 0.5]], "relaxed_in": "r²SCAN", "starting_structure": "a calculated one from the Open Quantum Materials Database"}, "values": {"magnetic_order": "antiferromagnetic", "kind_of_order_is_decided_in_this_method": true, "net_moment_μB_per_formula_unit": 0.0, "site_moments_μB": {"Th": [0.24, -0.24, 0.0], "Fe": [2.44, -2.44], "In": [0.04, -0.04]}, "with_spin_orbit": {"sizes_of_spin_moments_μB": {"Th": {"from": 0.0, "to": 0.23}, "Fe": 2.43}}, "without_it_on_the_same_k_points": {"sizes_of_spin_moments_μB": {"Th": {"from": 0.0, "to": 0.24}, "Fe": 2.44}}, "list_of_orders": [{"order": "the ground state's order (spins opposed in none of the Fe–Fe pairs at 2.41 Å, half at 3.98 Å and none at 5.85 Å)", "energy_meV_per_magnetic_atom": -11.1}, {"order": "spins opposed in none of the Fe–Fe pairs at 2.41 Å, all at 3.98 Å and none at 5.85 Å", "energy_meV_per_magnetic_atom": -8.6}, {"order": "parallel spins", "energy_meV_per_magnetic_atom": 0}, {"order": "spins opposed in none of the Fe–Fe pairs at 2.41 Å, none at 3.98 Å and all at 5.85 Å", "energy_meV_per_magnetic_atom": 9.9}, {"order": "spins opposed in all of the Fe–Fe pairs at 2.41 Å, none at 3.98 Å and none at 5.85 Å", "energy_meV_per_magnetic_atom": 295}]}, "ground_state": {"method": "r²SCAN", "program": "dft", "energy_above_hull_meV_per_atom": 57}, "notes_on_the_results": {"notes": ["By their coarse meshes of k-points, the list's energies can be several meV off.", "Spins are parallel out to 2.43 Å, and opposed in half of the Fe–Fe pairs at 3.94 Å and in none at 4.13 Å. The spins form (001) layers 3.9 Å apart, two up and two down.", "This is the lowest state found from 19 collinear starts. The list's distances and energies, per Fe, are from rougher runs with fewer k-points, on the structure relaxed from parallel spins. With the two compared states relaxed and with the full k-points, this state lies 14.0 meV per Fe below parallel spins. The list leaves out further states, from +19.0 up.", "In its magnetic order, a distortion shifts atoms by up to 0.03 Å, which is averaged out in the structure that is given."]}}